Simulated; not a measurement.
{"formula": "Fe2Co2Al", "space_group": "R-3m", "property": "Bader charges", "method": {"name": "r²SCAN, with Bader's analysis of the density", "program": "our DFT code", "known_error": "In our tests on over 100 crystals, our DFT code's and VASP's mean charges of an element differed by 0.01 e in the median, and by about 0.3 e at most, in perchlorates, where our DFT code's match a calculation with all the electrons."}, "notes": ["A Bader charge is not an oxidation state: in a salt it's usually smaller, and in an alloy it also counts how the atoms share the space.", "Our own script averages the atoms' charges, and gives any maximum of the density on a bond between two like atoms of a non-metal or metalloid to those atoms.", "Electrons between the atoms, as in an electride, count as an atom's unless the density has a maximum there.", "The remaining notes are on the crystal's structure and ground state.", "r²SCAN puts the magnetic metals Cr, Fe and Co too low in energy beside many of their compounds, so one that has been made can seem unstable, most of all where that element is among its competing phases.", "r²SCAN can give a metal moments that are too large, or that the real one lacks, and can choose the wrong order."], "values": {"mean_charges_e": {"Fe": -0.02, "Co": -0.86, "Al": 1.76}, "mean_basin_volumes_Å3": {"Fe": 11.9, "Co": 14.1, "Al": 6.1}}, "structure": {"cell": {"a": 4.01, "c": 12.512}, "sites": [["Fe", "6c", 0, 0, 0.2072], ["Co", "6c", 0, 0, 0.4031], ["Al", "3a", 0, 0, 0]], "relaxed_in": "r²SCAN", "starting_structure": "a calculated one from the Alexandria database"}, "ground_state": {"method": "r²SCAN", "program": "our DFT code", "energy_above_hull_meV_per_atom": 40, "magnetic_order": "ferromagnetic"}, "run_times": {"this_property": ["Our DFT code, r²SCAN single point with Bader charges (5 atoms, 1,600 k-points, spin-polarised): 41 s on 4 vCPUs (AMD EPYC)."]}}